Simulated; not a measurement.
{"formula": "Ag2AtF·H2O", "space_group": "P2_1", "property": "spin–orbit splittings at the band edges", "method": {"name": "r²SCAN with spin–orbit coupling", "program": "dft", "known_error": "In our tests on 11 semiconductors with no atom heavier than tellurium, r²SCAN's split-off energies were typically 5% under the measured ones (in Carrier and Wei, arXiv:cond-mat/0403409), while its gaps are usually too narrow, and its spin splittings have had only one test against measurement (Sakano et al., arXiv:1205.3005)."}, "notes": ["The bands, and so the gap, were made self-consistent with spin–orbit coupling, with no atom moved.", "Coordinates of k are in the reciprocal axes of the conventional cell.", "The remaining notes are on the crystal's structure and ground state.", "Nearly all the compounds of At from which the hull is built are copies of like elements' compounds, so a missing competing phase is likelier than usual.", "Spin–orbit coupling, left out unless a result names it, is strong in At. In our r²SCAN tests it raised four astatides' formation energies by 0.2 eV per At atom, lowered KAtF₄'s by as much, and narrowed the astatides' gaps by up to 0.9 eV.", "The ground state's two gaps alone don't show whether spin–orbit coupling has inverted the bands.", "r²SCAN+rVV10 puts Cu's and Ag's filled d levels too high, so such a compound's gap is typically 0.6 to 1.1 eV too narrow, and can close.", "With spin–orbit coupling a gap in r²SCAN+rVV10 is usually too narrow, unless the bands are inverted, so it needn't be nearer the real one than the gap without."], "caution": "Some of these results are doubtful; see the notes after them.", "values": {"r²SCAN_gap_without_the_coupling_eV": 0.95, "r²SCAN_gap_with_the_coupling_eV": 0.59, "valence_top_at": "near k = (0.01, 0, 0.09)", "conduction_bottom_at": "near k = (0.01, 0, 0)", "valence_spin_splitting_meV": 39, "valence_spin_splitting_coefficient_α_eV_Å": 0.5, "conduction_spin_splitting_meV": 4, "conduction_spin_splitting_coefficient_α_eV_Å": 0.29}, "structure": {"cell": {"a": 4.716, "b": 7.906, "c": 6.086, "beta": 96.77}, "sites": [["Ag", "2a", -0.0144, 0, 0.2108], ["Ag", "2a", 0.0708, 0.1328, 0.7944], ["O", "2a", 0.2494, 0.4807, 0.4775], ["H", "2a", 0.2886, 0.3582, 0.4612], ["H", "2a", 0.434, 0.5436, 0.4974], ["At", "2a", 0.3529, 0.8044, -0.0304], ["F", "2a", 0.2969, 0.1575, 0.4748]], "relaxed_in": "r²SCAN+rVV10", "starting_structure": "a guess, made by putting other elements into another crystal's structure, with its cell estimated from like compounds, by learned potentials and a fit to DFT's volumes"}, "ground_state": {"method": "r²SCAN+rVV10", "program": "dft", "energy_above_hull_meV_per_atom": 0, "magnetic_order": "none"}, "notes_on_the_results": {"notes": ["In so narrow a gap the coupling may have inverted the bands, which this calculation doesn't check.", "r²SCAN's gap with the coupling, 0.59 eV, is well under HSE06's with spin–orbit coupling, 1.00, which can make the spin splittings many times too large.", "Without the coupling, neither edge is a threefold level that lies clear of the other bands, so no split-off energy is given.", "Spins at the valence edge: the band's two branches lie 39 meV apart. The edge lies 0.090 Å⁻¹ from Γ, where time reversal makes them meet, and 11 meV higher than the band there. Near Γ they part by 2αk, with a linear coefficient α of 0.50 eV Å along [0 1 0], 0.26 roughly along [1 0 3], and 0.14 at right angles to both. The edge's offset is partly in a direction with less splitting, and parts the levels only as 0.047 Å⁻¹ would at the largest α. The spins mix Rashba's pattern with a radial one. Their component along any one axis makes up at most 57% of their squared length, with each direction of k weighted by its splitting squared. Rashba's pattern makes up 21% of the spins' squared length, with the same weights.", "Spins at the conduction edge: the band's two branches lie 4.2 meV apart. The edge lies 0.007 Å⁻¹ from Γ, where time reversal makes them meet, and under 1 meV lower than the band there. Near Γ they part by 2αk, with a linear coefficient α of 0.29 eV Å roughly along [3 0 −1], 0.24 along [0 1 0], and next to nothing at right angles to both. The spins mix Rashba's pattern with a radial one. Their component along any one axis makes up at most 55% of their squared length, with each direction of k weighted by its splitting squared. Rashba's pattern makes up 33% of the spins' squared length, with the same weights.", "The remaining notes are on the crystal's structure and ground state.", "The crystal's relaxation moved far from the starting structure.", "The crystal's strongest bonds, judged by their lengths, formed layers before its relaxation, and now form a three-dimensional network."]}, "run_times": {"this_property": ["r²SCAN single point, 2 runs (14 atoms): 10 s (40 k-points) and 31 s (168 k-points) on 4 vCPUs (AMD EPYC).", "r²SCAN single point with band energies (14 atoms, 120 k-points, bands at 196 k-points): 22 s on 16 vCPUs (AMD EPYC).", "r²SCAN single point with band energies (14 atoms, 120 k-points, bands at 5 k-points): 23 s on 4 vCPUs (AMD EPYC).", "r²SCAN+SOC single point with band energies (14 atoms, 72 k-points, with a search for the band edges over many further k-points): 3.0 min on 16 vCPUs (AMD EPYC).", "Together these used 58 vCPU-minutes."]}}